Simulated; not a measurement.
{"material": "amorphous SiO₂/largely crystalline HfO₂ with an oxide layer of 75% Gd and 25% B", "family": "dipole layers between amorphous silica and largely crystalline hafnia", "design": {"dopant": "B", "codopant": "Gd", "share": 75}, "added_cations_1e14_per_cm2": {"B": 1.81, "Gd": 5.44}, "method": "Learned potentials made this structure. NEP89 quenched the two films, and PET-MAD relaxed them, and then, with every mass set to 25 u, melted the middle of the stack at 5000 K, held it at 3200 K for 4.5 ps, cooled it to 1400 K in 9 ps and then to 100 K, and relaxed it. r²SCAN in VASP at 420 eV (PAW, Γ point, dipole correction) then relaxed it for up to 12 steps, towards 0.12 eV/Å. Atoms tagged 0 stayed where the potentials put them, and those tagged 2 moved as one body. A threshold shift is the vacuum step of a blank, which is the same stack with a layer of HfO₂, less this stack's. The learned potential is poor for open 4f shells, so it melted Y in place of Gd, and only the DFT relaxation tells the two apart. There Gd is trivalent, with its 4f electrons held in the core, so their levels are left out of the gap. Our DFT code has no PAW file of Eu, Gd or Yb with 4f in the core, so VASP calculated these cells. The undoped ones are our DFT code's.", "check_against_measurements": "This method missed its check: for six elements, differences between mean shifts were 0.32 V off, where 0.25 was allowed and predicting no change gives 0.44. That supports a large change's direction, and not its size. The other quantities are unchecked. No measured shift was compared for B. Measured with Gd alone, in other stacks: about −0.35 V from a cap of unknown dose, though +0.11 V without the gate's silicon overlayer (Caraveo-Frescas et al., Applied Physics Letters, 2012).", "limits": "There is no silicon channel, gate metal or fixed charge, and the layer was put at the interface by hand. The potentials have no explicit long-range electrostatics. PET-MAD's energies favour large dipoles more than r²SCAN's do, so it probably exaggerates differences between layers. The slab's free faces can set its gap. The melt's height is fixed by an assumed volume for each oxide, which the added thickness mostly repeats.", "note": "This is one small glass. Its step scatters from glass to glass by 0.6 to 1.2 V, depending on the layer, so only the mean of many is a prediction. A state's shares are of its weight inside VASP's PAW spheres, and another division would give other shares.", "zero_of_the_shifts": "The blank only adds HfO₂ to HfO₂, which should shift nothing, yet its vacuum step lies 0.26 ± 0.05 V from that of the stack with no layer, for an unknown cause. So the zero of these shifts is unsure by about that much, and those from the blank were mostly more negative than the measured ones.", "threshold_shift_of_all_cells_V": {"mean": -0.361, "standard_error": 0.087, "cells": 128, "mean_from_the_stack_with_no_layer": -0.096}, "r2SCAN": {"vacuum_step_hafnia_less_silica_eV": 0.097, "slab_gap_eV": 3.609, "highest_filled_state_shares": {"Si": 0.0, "O": 0.95, "Hf": 0.05, "Gd": 0.0, "B": 0.0}, "lowest_empty_state_shares": {"Si": 0.39, "O": 0.51, "Hf": 0.01, "Gd": 0.1, "B": 0.0}, "threshold_shift_V": -2.118, "largest_force_left_eV_per_angstrom": 0.098, "dopants": {"B": {"effective_coordination_number": 2.97, "oxygen_bond_angstrom": 1.382, "share_of_its_oxygens_on_Si": 0.0, "share_of_its_oxygens_on_Hf": 0.83}, "Gd": {"effective_coordination_number": 4.78, "oxygen_bond_angstrom": 2.261, "share_of_its_oxygens_on_Si": 0.38, "share_of_its_oxygens_on_Hf": 0.57}}, "Si_O_Si_bridges": 43, "oxygens_on_one_Si": 10, "O_O_bonds": 0}, "structure_from_the_learned_potentials": {"cell_angstrom": [10.5, 10.5, 29.0], "elements": "Si O Si O Si O Si Si O O O Si O Si O O O Si O O O O Si O Si O O O O Si O O O O O O Si Si Si Si Si O O O O O Si O O O O O O O O O Si O O O Si Si O O O Si O Si O O Si Si O O Hf Hf O O Hf O Hf O O O O Hf Hf O Hf O Hf O O Hf O O O O O Hf O Hf O O O O Hf O O O O Hf O O Hf O O Hf Hf O O Hf O Hf Hf O Hf O O O Hf O O O Hf O O O O O O Hf Hf O O Gd O Gd O O O Gd Gd B O O O Gd B Gd O O O O", "tags": "01010000111111011111110110011001001011101000011110000010000101001101001012122112212112211222111221112121111122121111221112221212122122122212122211111111111111111111", "positions_angstrom": [[3.743, 9.258, 7.196], [2.6, 3.756, 9.704], [0.996, 9.025, 6.354], [4.936, 3.812, 10.89], [5.669, 6.847, 7.362], [3.729, 0.395, 7.409], [1.188, 6.043, 6.035], [9.689, 3.949, 5.804], [7.343, 8.866, 13.966], [1.772, 0.414, 12.583], [9.099, 3.916, 11.984], [8.714, 0.935, 9.206], [3.01, 7.0, 11.753], [1.297, 3.824, 10.674], [6.398, 7.084, 8.787], [8.205, 6.272, 13.019], [4.257, 5.17, 13.123], [7.861, 4.944, 12.149], [0.278, 4.837, 9.908], [9.117, 9.961, 9.706], [3.982, 9.732, 11.586], [0.46, 2.426, 10.683], [3.985, 4.706, 6.156], [9.89, 1.56, 12.901], [5.076, 3.902, 12.524], [5.349, 4.508, 5.231], [6.988, 3.467, 7.064], [8.516, 1.803, 10.554], [4.647, 2.601, 13.321], [10.188, 5.199, 8.469], [9.614, 4.097, 7.431], [2.072, 2.718, 15.408], [8.946, 6.193, 8.754], [3.477, 3.138, 6.395], [1.547, 4.098, 12.242], [4.702, 2.614, 8.477], [3.259, 6.441, 13.22], [7.027, 7.313, 13.514], [3.983, 2.923, 9.938], [4.295, 1.884, 7.092], [9.593, 2.435, 11.568], [2.595, 9.152, 6.047], [4.532, 5.652, 7.407], [8.241, 4.316, 5.098], [0.747, 9.041, 7.965], [3.54, 1.645, 10.803], [2.826, 0.298, 11.327], [8.408, 7.82, 10.664], [9.982, 9.508, 12.215], [8.18, 1.117, 6.06], [0.695, 7.567, 5.688], [9.844, 1.242, 8.069], [0.072, 10.287, 5.866], [0.232, 5.026, 5.217], [1.917, 10.359, 10.026], [2.716, 5.594, 5.631], [6.854, 4.629, 5.913], [5.634, 1.477, 6.28], [7.288, 1.22, 8.471], [6.32, 6.736, 14.866], [9.772, 1.103, 6.418], [9.676, 8.857, 10.752], [5.046, 8.304, 6.859], [3.22, 8.6, 8.589], [7.345, 5.434, 10.666], [7.778, 6.653, 9.721], [6.85, 6.189, 6.423], [1.636, 8.989, 9.276], [0.929, 5.877, 7.646], [10.278, 2.436, 5.62], [0.248, 0.166, 13.135], [7.044, 1.832, 6.975], [4.408, 5.154, 20.216], [3.052, 3.044, 21.889], [2.702, 6.7, 16.123], [1.804, 6.536, 23.475], [5.907, 4.791, 23.899], [9.619, 6.608, 18.151], [8.413, 10.057, 19.67], [0.657, 4.787, 23.902], [1.804, 3.038, 23.475], [0.748, 2.498, 17.79], [8.302, 3.038, 21.89], [6.663, 0.287, 19.055], [3.91, 4.67, 16.037], [9.716, 8.286, 22.371], [7.054, 3.039, 23.476], [0.6, 8.168, 10.253], [2.243, 3.85, 17.488], [0.66, 8.287, 23.896], [4.466, 8.29, 22.371], [5.581, 10.04, 22.086], [3.684, 7.527, 14.403], [3.043, 9.887, 19.782], [9.233, 7.305, 15.52], [0.659, 1.289, 23.898], [8.301, 6.542, 21.889], [9.606, 1.236, 20.181], [5.94, 7.462, 12.318], [9.535, 5.588, 16.216], [3.1, 4.792, 23.847], [8.344, 6.531, 19.73], [0.33, 6.535, 22.086], [6.381, 2.619, 16.85], [6.661, 9.344, 16.637], [3.828, 0.295, 15.436], [5.206, 1.684, 18.689], [9.603, 8.295, 20.217], [0.332, 3.039, 22.085], [3.05, 10.038, 21.888], [9.845, 4.331, 14.679], [9.717, 4.787, 22.372], [6.455, 5.748, 19.019], [3.579, 2.308, 17.586], [5.64, 8.85, 18.331], [4.108, 1.145, 20.264], [8.351, 1.292, 23.847], [1.803, 10.037, 23.472], [0.383, 8.396, 18.387], [1.106, 5.201, 16.367], [1.455, 8.098, 16.7], [9.717, 1.289, 22.372], [5.908, 1.289, 23.901], [7.052, 6.539, 23.474], [10.049, 3.023, 19.327], [3.101, 8.289, 23.846], [2.515, 5.985, 19.907], [3.1, 1.29, 23.841], [7.25, 8.276, 19.411], [8.348, 4.79, 23.844], [4.466, 4.79, 22.372], [9.37, 4.796, 20.213], [8.352, 8.289, 23.847], [8.3, 10.04, 21.89], [1.184, 4.109, 14.231], [5.58, 3.039, 22.087], [3.051, 6.539, 21.889], [5.909, 8.292, 23.898], [1.966, 5.97, 14.156], [0.328, 10.038, 22.086], [5.748, 3.497, 19.274], [4.468, 1.289, 22.37], [7.054, 10.039, 23.476], [5.58, 6.541, 22.084], [4.222, 10.272, 18.145], [5.175, 9.027, 15.059], [0.174, 10.373, 14.736], [4.438, 2.434, 15.392], [7.74, 4.6, 16.645], [4.599, 7.636, 16.919], [4.425, 8.449, 20.091], [8.693, 9.303, 15.664], [5.751, 5.674, 16.598], [5.562, 4.798, 19.527], [9.354, 9.684, 17.889], [8.478, 2.914, 18.108], [6.649, 4.158, 12.841], [4.621, 7.923, 10.801], [7.533, 3.314, 17.211], [1.91, 0.608, 16.467], [3.02, 5.838, 18.019], [1.494, 10.175, 18.512], [1.812, 7.862, 19.717], [1.427, 4.36, 19.414]]}, "structure_after_r2SCAN": {"cell_angstrom": [10.5, 10.5, 29.0], "elements": "Si O Si O Si O Si Si O O O Si O Si O O O Si O O O O Si O Si O O O O Si O O O O O O Si Si Si Si Si O O O O O Si O O O O O O O O O Si O O O Si Si O O O Si O Si O O Si Si O O Hf Hf O O Hf O Hf O O O O Hf Hf O Hf O Hf O O Hf O O O O O Hf O Hf O O O O Hf O O O O Hf O O Hf O O Hf Hf O O Hf O Hf Hf O Hf O O O Hf O O O Hf O O O O O O Hf Hf O O Gd O Gd O O O Gd Gd B O O O Gd B Gd O O O O", "tags": "01010000111111011111110110011001001011101000011110000010000101001101001012122112212112211222111221112121111122121111221112221212122122122212122211111111111111111111", "positions_angstrom": [[3.743, 9.258, 7.196], [2.6, 3.743, 9.65], [0.996, 9.025, 6.354], [4.979, 3.806, 10.792], [5.669, 6.847, 7.362], [3.729, 0.395, 7.409], [1.188, 6.043, 6.035], [9.689, 3.949, 5.804], [7.376, 8.779, 13.81], [1.834, 0.39, 12.585], [9.111, 3.846, 11.92], [8.713, 0.896, 9.199], [2.967, 7.016, 11.639], [1.302, 3.776, 10.623], [6.398, 7.084, 8.787], [8.265, 6.201, 12.921], [4.242, 5.158, 12.946], [7.881, 4.868, 12.09], [0.275, 4.807, 9.895], [9.111, 9.906, 9.65], [4.095, 9.763, 11.642], [0.464, 2.376, 10.608], [3.985, 4.706, 6.156], [9.963, 1.526, 12.875], [5.084, 3.887, 12.422], [5.349, 4.508, 5.231], [6.988, 3.467, 7.064], [8.526, 1.712, 10.573], [4.611, 2.56, 13.141], [10.188, 5.199, 8.469], [9.614, 4.097, 7.431], [2.074, 2.562, 15.305], [8.946, 6.193, 8.754], [3.477, 3.138, 6.395], [1.59, 4.008, 12.181], [4.702, 2.614, 8.477], [3.203, 6.384, 13.086], [7.073, 7.218, 13.422], [3.978, 2.914, 9.912], [4.295, 1.884, 7.092], [9.626, 2.375, 11.538], [2.595, 9.152, 6.047], [4.532, 5.652, 7.407], [8.241, 4.316, 5.098], [0.747, 9.041, 7.965], [3.518, 1.622, 10.739], [2.891, 0.271, 11.344], [8.387, 7.796, 10.666], [10.023, 9.499, 12.154], [8.18, 1.117, 6.06], [0.695, 7.567, 5.688], [9.844, 1.242, 8.069], [0.072, 10.287, 5.866], [0.232, 5.026, 5.217], [1.954, 10.252, 10.092], [2.716, 5.594, 5.631], [6.854, 4.629, 5.913], [5.634, 1.477, 6.28], [7.288, 1.22, 8.471], [6.367, 6.618, 14.753], [9.772, 1.103, 6.418], [9.665, 8.816, 10.72], [5.046, 8.304, 6.859], [3.22, 8.6, 8.589], [7.366, 5.358, 10.606], [7.77, 6.626, 9.723], [6.85, 6.189, 6.423], [1.629, 8.93, 9.284], [0.929, 5.877, 7.646], [10.278, 2.436, 5.62], [0.303, 0.124, 13.094], [7.044, 1.832, 6.975], [4.422, 4.86, 20.009], [3.031, 2.779, 21.675], [2.734, 6.542, 15.971], [1.782, 6.271, 23.262], [5.885, 4.525, 23.685], [9.665, 6.399, 17.976], [8.397, 9.812, 19.498], [0.636, 4.522, 23.688], [1.783, 2.773, 23.261], [0.804, 2.283, 17.67], [8.28, 2.772, 21.676], [6.655, 0.06, 18.895], [3.878, 4.544, 15.792], [9.694, 8.021, 22.157], [7.032, 2.774, 23.262], [0.564, 8.092, 10.206], [2.255, 3.672, 17.338], [0.638, 8.022, 23.682], [4.445, 8.025, 22.157], [5.559, 9.775, 21.872], [3.659, 7.433, 14.273], [3.047, 9.634, 19.596], [9.26, 7.195, 15.359], [0.637, 1.024, 23.684], [8.279, 6.276, 21.675], [9.572, 0.994, 19.974], [5.971, 7.35, 12.226], [9.585, 5.483, 16.054], [3.078, 4.527, 23.634], [8.358, 6.289, 19.536], [0.308, 6.27, 21.872], [6.406, 2.585, 16.632], [6.645, 9.26, 16.464], [3.844, 0.182, 15.267], [5.201, 1.455, 18.545], [9.592, 8.049, 20.028], [0.31, 2.774, 21.871], [3.029, 9.773, 21.674], [9.877, 4.204, 14.537], [9.695, 4.521, 22.158], [6.499, 5.466, 18.876], [3.632, 2.195, 17.462], [5.642, 8.674, 18.13], [4.116, 0.894, 20.077], [8.329, 1.027, 23.633], [1.781, 9.772, 23.259], [0.391, 8.193, 18.244], [1.142, 5.025, 16.198], [1.461, 7.897, 16.567], [9.695, 1.024, 22.158], [5.887, 1.023, 23.687], [7.031, 6.274, 23.26], [10.048, 2.784, 19.155], [3.079, 8.024, 23.632], [2.567, 5.784, 19.702], [3.079, 1.025, 23.627], [7.271, 8.021, 19.12], [8.326, 4.525, 23.63], [4.445, 4.525, 22.158], [9.364, 4.549, 20.001], [8.33, 8.024, 23.634], [8.279, 9.775, 21.676], [1.22, 3.988, 14.166], [5.558, 2.774, 21.873], [3.03, 6.274, 21.675], [5.888, 8.026, 23.684], [1.938, 5.876, 14.018], [0.306, 9.772, 21.872], [5.84, 3.202, 19.17], [4.447, 1.024, 22.156], [7.033, 9.774, 23.263], [5.558, 6.276, 21.87], [4.186, 10.071, 17.951], [5.182, 8.941, 14.851], [0.233, 10.287, 14.676], [4.463, 2.298, 15.235], [7.831, 4.501, 16.495], [4.628, 7.467, 16.754], [4.432, 8.201, 19.87], [8.726, 9.22, 15.543], [5.758, 5.472, 16.459], [5.613, 4.506, 19.377], [9.373, 9.477, 17.749], [8.549, 2.716, 17.856], [6.653, 4.114, 12.794], [4.647, 7.929, 10.749], [7.597, 3.196, 17.008], [1.91, 0.439, 16.367], [3.095, 5.641, 17.829], [1.472, 9.96, 18.402], [1.832, 7.64, 19.53], [1.446, 4.204, 19.226]]}, "run_times": ["melt and quench of 2 cells with the learned potential PET-MAD, 64 runs (164 atoms): 2,567 to 9,556 s each on 4 vCPUs (AMD EPYC, Intel Xeon).", "r²SCAN relaxation in VASP, 128 runs (164 atoms): 756 to 5,720 s each on 16 vCPUs (AMD EPYC, Intel Xeon).", "HSE06 single point in VASP, 4 runs (164 atoms): 1,456 to 2,248 s each on 16 vCPUs (AMD EPYC, Intel Xeon)."]}